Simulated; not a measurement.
{"formula": "TaSbF10", "space_group": "P-1", "property": "band gap under pressure", "method": {"name": "r²SCAN+rVV10, from cells of slightly less and more volume with the shape and atoms relaxed, at 0 K", "program": "dft", "known_error": "In our tests of r²SCAN on nine mostly stiff crystals without moments, the gap's dE/d ln V was on average 1.0 eV from the measured one and its dE/dP 7 meV per GPa, though a soft crystal's error per GPa can be many times that."}, "notes": ["Its molecules, chains or layers are only weakly bound to one another, so the modulus, and any slope per GPa, is rough.", "The slopes leave out spin–orbit coupling, which can change them.", "The remaining notes are on the crystal's structure and ground state.", "The gap of a halide in r²SCAN+rVV10 is typically 25 to 35% too narrow, by our tests."], "caution": "Some of these results are doubtful; see the notes after them.", "values": {"gap_slope_with_pressure_meV_per_GPa": -50.0, "gap_slope_with_log_volume_eV": 0.79, "least_direct_gap_slope_with_log_volume_eV": 0.82, "hydrostatic_bulk_modulus_GPa": 15.8}, "structure": {"cell": {"a": 5.563, "b": 7.283, "c": 9.018, "alpha": 86.27, "beta": 72.08, "gamma": 79.37}, "sites": [["Ta", "2i", 0.1703, 0.3708, 0.2168], ["Sb", "2i", 0.4792, 0.2258, 0.6756], ["F", "2i", 0.0158, 0.7821, 0.8334], ["F", "2i", 0.0785, 0.3318, 0.4304], ["F", "2i", 0.2181, 0.5311, 0.0445], ["F", "2i", 0.1726, 0.4281, 0.7135], ["F", "2i", 0.2182, 0.9443, 0.3483], ["F", "2i", 0.283, 0.0619, 0.6421], ["F", "2i", 0.3485, 0.5751, 0.2842], ["F", "2i", 0.3743, 0.1916, 0.8914], ["F", "2i", 0.4326, 0.6917, 0.5305], ["F", "2i", 0.4838, 0.2207, 0.166]], "relaxed_in": "r²SCAN+rVV10", "starting_structure": "a guess, made by putting other elements into another crystal's structure, and relaxing or resizing it with learned potentials"}, "ground_state": {"method": "r²SCAN+rVV10", "program": "dft", "energy_above_hull_meV_per_atom": 2, "band_gap_eV": 5.92, "band_gap_with_spin_orbit_eV": 5.92, "magnetic_order": "none"}, "notes_on_the_results": {"notes": ["With 2% less and more volume (steps of 0.02 in ln V), and the shape and atoms relaxed, the pressure changes by +0.34 and −0.29 GPa, which is a bulk modulus of 15.8 GPa. Each 1% of volume changes a by 0.20%, b by 0.28% and c by 0.50%, and the angles too.", "The r²SCAN+rVV10 gap changes by −15 meV when squeezed and by +16 meV when stretched, so dE/d ln V is 0.79 eV and dE/dP is −50.0 meV per GPa.", "The least direct gap changes by −16 meV when squeezed and by +17 meV when stretched, so its dE/d ln V is 0.82 eV and its dE/dP is −52.3 meV per GPa.", "A slope of under 1 eV in the volume is within the method's error, so even its sign is unsure.", "The remaining notes are on the crystal's structure and ground state.", "The crystal's relaxation moved far from the starting structure."]}, "run_times": {"this_property": ["r²SCAN+rVV10 relaxation in a fixed cell, 11 runs (24 atoms, 120 k-points): from 20 s (1 step) to 50 s (6 steps) on 16 vCPUs (AMD EPYC), summing to 7.0 min.", "r²SCAN+rVV10 single point with band energies, 3 runs (24 atoms, 32 k-points, bands at 67 k-points): 13 to 17 s each on 16 vCPUs (AMD EPYC), summing to 46 s.", "Together these used 2.1 vCPU-hours."]}}